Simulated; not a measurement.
{"formula": "ZrMoAl", "space_group": "Amm2", "property": "Bader charges", "method": {"name": "r²SCAN, with Bader's analysis of the density", "program": "our DFT code", "known_error": "In our tests on over 100 crystals, our DFT code's and VASP's mean charges of an element differed by 0.01 e in the median, and by about 0.3 e at most, in perchlorates, where our DFT code's match a calculation with all the electrons."}, "notes": ["Sites are numbered by element in the order of the structure's list, and are given only where an element's atoms differ by 0.05 e or more.", "A Bader charge is not an oxidation state: in a salt it's usually smaller, and in an alloy it also counts how the atoms share the space.", "Our own script averages the atoms' charges, and gives any maximum of the density on a bond between two like atoms of a non-metal or metalloid to those atoms.", "Electrons between the atoms, as in an electride, count as an atom's unless the density has a maximum there."], "values": {"mean_charges_e": {"Zr": 1.26, "Mo": -1.41, "Al": 0.16}, "charges_of_unlike_sites_e": {"Mo1": -0.96, "Mo2": -2.72, "Mo3": -0.98, "Al1": 0.26, "Al2": 0.05}, "mean_basin_volumes_Å3": {"Zr": 15.9, "Mo": 23.1, "Al": 14.7}}, "structure": {"cell": {"a": 8.835, "b": 5.286, "c": 9.187}, "sites": [["Zr", "4c", 0.1853, 0, 0], ["Zr", "4c", 0.3145, 0, 0.3344], ["Mo", "2a", 0, 0, 0.5014], ["Mo", "2b", 0.5, 0, 0.8371], ["Mo", "4d", 0, 0.2431, 0.2575], ["Al", "4c", 0.2509, 0, 0.6733], ["Al", "4e", 0.5, 0.2455, 0.0826]], "relaxed_in": "r²SCAN", "starting_structure": "a calculated one from the Materials Project"}, "ground_state": {"method": "r²SCAN", "program": "our DFT code", "energy_above_hull_meV_per_atom": 22, "magnetic_order": "none"}, "run_times": {"this_property": ["Our DFT code, r²SCAN single point with Bader charges (12 atoms, 480 k-points): 41 s on 16 vCPUs (Intel Xeon)."]}}